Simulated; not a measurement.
{"formula": "Sc4IrBi2", "space_group": "I4/mcm", "property": "relaxed structure and formation energy", "method": {"name": "r²SCAN", "program": "our DFT code", "known_error": "On compounds other than oxides and halides in our tests, it missed measured formation enthalpies by 0.06 eV per atom and volumes by 1.6% on average. Its competing phases and elements may have used any of our builds. Put on one zero, their energies agreed within 0.13 meV per atom in nine of ten, but about one magnetic run in fifty ended in another state."}, "notes": ["A learned potential took the relaxation's first steps, and DFT finished it. No distortion of lower symmetry was looked for, except any that an order of spins or orbitals brings, so the crystal may be unstable against one.", "The hull is built from a list of measured and predicted phases of these elements, in the same method. Most of those were relaxed by a learned potential and then loosely by DFT, which in a few left the potential's cell as it was.", "In our tests the cohesive energies of 22 transition metals missed by 0.4 eV per atom on average, and a compound carries its elements' errors in proportion.", "Without spin–orbit coupling, which lowers free atoms of Tl, Pb, Bi and Po, the cohesive energy is too high.", "The states at the Fermi level are averaged over about 0.1 eV.", "The formation energy is relative to hcp Sc (ferromagnetic in r²SCAN, unlike the real metal; the moments lower that metal by about 40 meV per Sc atom), fcc Ir and rhombohedral Bi.", "Our list of phases has no other structure of this formula, so none was compared."], "caution": "Some of these results are doubtful; see the notes after them.", "values": {"formation_energy_eV_per_atom": -0.865, "energy_above_hull_meV_per_atom": 0, "cohesive_energy_eV_per_atom": 4.84, "band_gap_eV": 0.0, "states_at_fermi_level_per_eV_per_atom": 0.33, "unenhanced_sommerfeld_coefficient_mJ_per_K2_per_mol_of_atoms": 0.77, "density_g_per_cm3": 7.65, "volume_Å3_per_atom": 24.49, "magnetic_order": "ferromagnetic", "kind_of_order_is_decided_in_this_method": false, "net_moment_μB_per_formula_unit": 0.99, "formation_energy_with_spin_orbit_eV_per_atom": -0.845, "band_gap_with_spin_orbit_eV": 0.0, "states_at_fermi_level_with_spin_orbit_per_eV_per_atom": 0.57, "dimensions_of_bonding": 3, "is_polar": false, "nearest_neighbours_Å": {"Sc–Ir": 2.74, "Sc–Bi": 3.04}, "neighbours": {"Sc": "2 Ir at 2.74 Å (61° apart), 4 Bi (1 at 3.04, 1 at 3.12 and 2 at 3.37 Å) and 7 Sc at 3.31 to 3.49 Å", "Ir": "8 Sc at 2.74 Å and 2 Ir at 2.79 Å", "Bi": "8 Sc (2 at 3.04, 2 at 3.12 and 4 at 3.37 Å)"}, "lowest_mixture_of_other_formulas": [{"formula": "Sc5IrBi2", "space_group": "Pnma", "share_of_atoms": 0.571, "formation_energy_eV_per_atom": -0.8, "structure_is_by_analogy": true}, {"formula": "ScBi", "space_group": "P6_3/mmc", "share_of_atoms": 0.286, "formation_energy_eV_per_atom": -0.85, "structure_is_from": "our own calculations"}, {"formula": "ScIr", "space_group": "Pm-3m", "share_of_atoms": 0.143, "formation_energy_eV_per_atom": -1.122, "structure_is_from": "the Materials Project"}], "energy_above_that_mixture_meV_per_atom": -4}, "structure": {"cell": {"a": 11.081, "c": 5.585}, "sites": [["Sc", "16k", 0.0798, 0.1974, 0], ["Ir", "4a", 0, 0, 0.25], ["Bi", "8h", 0.1441, 0.6441, 0]], "relaxed_in": "r²SCAN", "before_relaxation": {"source": "a guess, made by putting other elements into another crystal's structure, and relaxing or resizing it with learned potentials", "space_group": "I4/mcm", "cell": {"a": 11.111, "c": 5.586}, "sites": [["Sc", "16k", 0.08, 0.1955, 0], ["Ir", "4a", 0, 0, 0.25], ["Bi", "8h", 0.144, 0.644, 0]]}}, "notes_on_the_results": {"notes": ["The values with spin–orbit coupling rest on a further run, with no atom moved and the spins started along c. All the others leave it out. In our tests on six compounds, our DFT code and VASP differed by 0.01 eV per atom on average in the coupling's effect on the formation energy. The coupling's change in the states at the Fermi level is only rough, above all near a band's edge, since its tetrahedra aren't corrected for the bands' curvature.", "A rougher run with slight opposed spins ended close enough in energy to parallel spins that those may not be the lowest, so the kind of order isn't decided.", "The relaxed crystal is itself among the listed phases, one built by analogy with a form of Ti₄CoBi₂.", "DFT often gives a metal weak moments that the real one lacks, so this one's may not be real.", "Spin–orbit coupling's change in the states at the Fermi level is so large that it may come from a sharp peak in the density of states, and is then unreliable."]}, "run_times": {"relaxation_and_ground_state": ["The learned potential PET-MAD, first guess at the structure, which DFT may not use (14 atoms): 13 s on 4 vCPUs (Intel Xeon).", "Our DFT code, r²SCAN single point, 4 runs (14 atoms): from 18 s (24 k-points, spin-polarised) to 31 s (320 k-points) on 4 vCPUs (AMD EPYC), summing to 95 s.", "Our DFT code, r²SCAN single point, 8 runs (spin-polarised): from 12 s (14 atoms, 160 k-points, light settings) to 29 s (14 atoms, 320 k-points) on 16 vCPUs (AMD EPYC), summing to 2.4 min.", "Our DFT code, r²SCAN relaxation, 3 runs (14 atoms, 4 steps): from 11 s (160 k-points) to 22 s (160 k-points, spin-polarised) on 16 vCPUs (AMD EPYC), summing to 49 s.", "Our DFT code, r²SCAN single point with band energies, 3 runs (14 atoms, 320 k-points, spin-polarised): from 23 s (bands at 7 k-points) to 39 s (bands at 82 k-points) on 16 vCPUs (AMD EPYC), summing to 86 s.", "Our DFT code, r²SCAN single point with density of states (14 atoms, 81 k-points, 648-point k-mesh for the density of states, spin-polarised): 21 s on 16 vCPUs (Intel Xeon).", "Our DFT code, r²SCAN+SOC single point with density of states (14 atoms, 81 k-points, 648-point k-mesh for the density of states): 65 s on 16 vCPUs (AMD EPYC).", "Together these used 1.8 vCPU-hours."]}}